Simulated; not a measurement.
{"formula": "Ca3Ni7Zn2", "space_group": "R-3m", "property": "electron–phonon coupling and superconductivity", "method": {"name": "Harmonic phonons and their coupling to the electrons by linear response in r²SCAN, without spin–orbit coupling, and then the isotropic Eliashberg equations, with an assumed μ* of 0.13, the conventional value (arXiv:cond-mat/9604124), which we take at the phonons' root mean square energy", "program": "dft", "known_error": "In our tests on 39 superconductors it gave 0.3 to 5.5 times the measured transition temperature, and typically 1.3 times, on 20 its λ was typically 1.5 times the value inferred from experiment, and a few metals that hardly superconduct, or don't, got transitions of up to 12 K."}, "notes": ["The mesh of phonons stands for a supercell 14 Å wide. The electrons' smearing of 0.4 eV, with which the phonons were calculated, can hide a weak charge-density wave. For the sums over the Fermi surface, the phonons and their coupling were interpolated onto a much denser mesh.", "A transition temperature of zero means that none was found down to 0.1 K."], "caution": "Some of these results are doubtful; see the notes after them.", "structure": {"cell": {"a": 5.072, "c": 23.856}, "sites": [["Ca", "3a", 0, 0, 0], ["Ca", "6c", 0, 0, 0.1405], ["Ni", "3b", 0, 0, 0.5], ["Ni", "18h", 0.165, 0.835, 0.4156], ["Zn", "6c", 0, 0, 0.3328]], "relaxed_in": "r²SCAN", "starting_structure": "a calculated one from the Alexandria database"}, "values": {"electron_phonon_coupling_lambda": 0.23, "lambda_by_the_element_that_moves": {"Ca": 0.05, "Ni": 0.14, "Zn": 0.04}, "three_lowest_branches_share_of_lambda_percent": 12, "most_strongly_coupled_share_of_the_zone_that_gives_half_of_lambda_percent": 46, "superconducting_temperature_K": 0.0, "superconducting_temperature_at_other_mu_star_K": {"0.10": 0, "0.16": 0}, "superconducting_temperature_anisotropic_K": 0.0, "sommerfeld_coefficient_with_phonon_enhancement_mJ_per_K2_per_mol_of_formula_units": 26, "states_of_both_spins_at_fermi_level_per_eV_per_atom": 0.74, "plasma_energy_eV": 2.7, "root_mean_square_fermi_speed_1e6_m_per_s": 0.24, "coupling_weighted_logarithmic_mean_phonon_energy_meV": 18, "coupling_weighted_root_mean_square_phonon_energy_meV": 20, "lambda_times_mean_square_phonon_energy_meV2": 86, "phonon_energy_below_which_half_of_lambda_lies_meV": 18, "highest_phonon_energy_meV": 33}, "ground_state": {"method": "r²SCAN", "program": "dft", "energy_above_hull_meV_per_atom": 0, "magnetic_order": "none"}, "notes_on_the_results": {"notes": ["With an eighth of the points on the mesh for the Fermi surface, λ comes out 2% lower. The full mesh's density of states is within 3% of the converged one. The phonons' own mesh wasn't refined. At q = (0, 0, 1.5) and q = (0.5, 0, 0.5) in the reciprocal axes of the cell that is given, where a distortion would double the primitive cell, the phonons are merely interpolated, so an instability there could be missed."]}, "run_times": {"this_property": ["r²SCAN single point, 2 runs (12 atoms): 7 s (64 k-points) and 25 s (500 k-points) on 4 vCPUs (Intel Xeon).", "r²SCAN relaxation (12 atoms, 256 k-points, 2 steps): 9 s on 16 vCPUs (Intel Xeon).", "r²SCAN DFPT electron–phonon coupling with its ground state, Boltzmann resistivity and Eliashberg equations (12 atoms, 128 k-points, 16-point q-mesh, 3,456-point fine k- and q-mesh): 30 min on 60 vCPUs (Intel Xeon).", "Together these used 31 vCPU-hours."]}}